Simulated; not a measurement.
{"formula": "HfMo2", "space_group": "Fd-3m", "property": "relaxed structure and ground state", "method": {"name": "optB86b-vdW", "program": "VASP 6.6.1", "in_general": "The crystal is relaxed with density functional theory in VASP, a plane-wave PAW code, using optB86b-vdW, a nonlocal van der Waals functional, with spin. DFT starts from a learned potential's guess (PET-MAD or PET-OMat) where that lies near the starting structure, and from the starting structure too where the guess goes far. A few collinear magnetic orders are tried wherever a moment survives, and the relaxation keeps the starting symmetry unless such an order lowers it. All this is at 0 K, for perfectly ordered crystals, without zero-point energy, spin–orbit coupling or a Hubbard U. VASP gives the energies, forces and stresses, and our own optimiser moves the atoms and the cell, with the stress corrected for the finite cutoff."}, "values": {"volume_Å3_per_atom": 17.74, "density_g_per_cm3": 11.56, "formation_energy_eV_per_atom": -0.152, "band_gap_eV": 0.0, "magnetic_order": "none"}, "structure": {"origin_choice": 2, "cell": {"a": 7.523}, "sites": [["Hf", "8a", 0.125, 0.125, 0.125], ["Mo", "16d", 0.5, 0.5, 0.5]], "relaxed_in": "optB86b-vdW", "starting_structure": "a measured one from the Crystallography Open Database", "before_relaxation": {"space_group": "Fd-3m", "origin_choice": 2, "cell": {"a": 7.545}, "sites": [["Hf", "8a", 0.125, 0.125, 0.125], ["Mo", "16d", 0.5, 0.5, 0.5]]}}, "measured": ["Measured at an unlisted temperature: a = 7.545 Å (Rapp, Journal of the Less-Common Metals 21, 27, 1970; COD 1522747). The relaxed volume is 0.9% smaller."], "notes_on_the_results": {"notes": ["Relaxed HfMo₂: space group Fd-3m, 6 atoms in the primitive cell, 17.74 Å³ per atom, 11.56 g/cm³", "Neighbours: Hf has 12 Mo at 3.12 Å and 4 Hf at 3.26 Å. Mo has 6 Mo at 2.66 Å and 6 Hf at 3.12 Å [icosahedron].", "Formation energy: −0.152 eV per atom, from hcp Hf (space group P6_3/mmc) and bcc Mo (space group Im-3m).", "Magnetism: no moments. No lower state came from starting with parallel spins.", "Band gap (optB86b-vdW): none, so it is a metal. The density of states at the Fermi level, averaged over about 0.1 eV, is 0.51 per eV per atom."]}, "run_times": {"this_calculation": ["VASP, optB86b-vdW single point, 4 runs (6 atoms): from 20 s (6×6×6 k-mesh, light settings) to 42 s (6×6×6 k-mesh, spin-polarised, light settings) on 16 vCPUs, summing to 2.3 min.", "The learned potential PET-OMat, finite-difference Hessian to precondition DFT's relaxation (6 atoms): 10 s on 4 vCPUs (AMD EPYC).", "VASP, optB86b-vdW relaxation (6 atoms, 6×6×6 k-mesh, 2 steps): 49 s on 16 vCPUs (AMD EPYC).", "VASP, optB86b-vdW single point with band energies (6 atoms, 432 k-points, bands at 45 k-points): 56 s on 16 vCPUs (Intel Xeon).", "Together these used 66 vCPU-minutes."]}}